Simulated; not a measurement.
{"formula": "SrLa2Rh", "space_group": "R3m", "property": "plasma frequency and Fermi velocity", "method": {"name": "r²SCAN", "program": "The DFT code and BoltzTraP2 26.3.1", "known_error": "In our tests on 28 metals, its plasma frequencies missed the measured ones by 13% in the median and were mostly too high, most of all in the magnets Fe and FeSn, at 1.7 and 2.6 times the measured."}, "notes": ["BoltzTraP2 interpolated the bands from 1500 irreducible k-points. The sums over the Fermi surface are at 300 K, without spin–orbit coupling. The plasma frequency is Drude's, unscreened. All electrons are taken to have one mean free path λ, which isn't calculated. Correlations that make electrons heavier are left out.", "These are the figures of the magnetic order that is given, and can change much with that order.", "The remaining notes are on the crystal's structure and ground state.", "r²SCAN can give a metal moments that are too large, or that the real one lacks, and can choose the wrong order."], "values": {"plasma_frequency_eV": 1.49, "rms_fermi_velocity_1e5_m_per_s": 2.49, "resistivity_times_mean_free_path_1e-16_ohm_m2": 59.4, "lowest_plasma_frequency_eV": 1.26, "highest_plasma_frequency_eV": 1.59, "resistivity_times_mean_free_path_along_best_axis_1e-16_ohm_m2": 54.0, "resistivity_times_mean_free_path_along_worst_axis_1e-16_ohm_m2": 74.1}, "structure": {"cell": {"a": 4.208, "c": 30.643}, "sites": [["Sr", "3a", 0, 0, 0], ["La", "3a", 0, 0, 0.2184], ["La", "3a", 0, 0, 0.452], ["Rh", "3a", 0, 0, 0.8359]], "relaxed_in": "r²SCAN", "starting_structure": "a calculated one from the Alexandria database"}, "ground_state": {"method": "r²SCAN", "program": "dft", "energy_above_hull_meV_per_atom": 13, "magnetic_order": "antiferromagnetic"}, "notes_on_the_results": {"notes": ["The plasma frequency is 1.59 eV in the ab plane and 1.26 along c, with a root mean square of 1.49. On their own k-mesh, these sums have 0.53 states per eV and atom at the Fermi level.", "The resistivity times λ is 54.0 × 10⁻¹⁶ Ω m² in the ab plane and 74.1 along c, with a harmonic mean of 59.4."]}, "run_times": {"this_property": ["r²SCAN single point with band energies, 8 runs (8 atoms, 968 k-points, spin-polarised): from 1.8 min (bands at 32 k-points) to 3.7 min (bands at 750 k-points) on 16 vCPUs (AMD EPYC), summing to 22 min.", "BoltzTraP2, band interpolation and Boltzmann transport, 4 runs (8 atoms, 16 bands): from 4 s (32 irreducible k-points) to 18 s (1,500 irreducible k-points) on 4 vCPUs (AMD EPYC), summing to 32 s.", "Together these used 5.8 vCPU-hours."]}}